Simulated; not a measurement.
{"material": "amorphous SiO₂/largely crystalline HfO₂ with an oxide layer of 75% Ho and 25% Nb", "family": "dipole layers between amorphous silica and largely crystalline hafnia", "design": {"dopant": "Nb", "codopant": "Ho", "share": 75}, "added_cations_1e14_per_cm2": {"Ho": 5.44, "Nb": 1.81}, "method": "Learned potentials made this structure. NEP89 quenched the two films, and PET-MAD relaxed them, and then, with every mass set to 25 u, melted the middle of the stack at 5000 K, held it at 3200 K for 4.5 ps, cooled it to 1400 K in 9 ps and then to 100 K, and relaxed it. r²SCAN in our DFT code at 500 eV (PAW, Γ point, dipole correction) then relaxed it for up to 12 steps, towards 0.12 eV/Å. Atoms tagged 0 stayed where the potentials put them, and those tagged 2 moved as one body. The undoped stacks' and crystalline oxides' values were calculated beforehand in our DFT code, with the same PAW files. A threshold shift is the vacuum step of a blank, which is the same stack with a layer of HfO₂, less this stack's. The learned potential is poor for open 4f shells, so it melted Y in place of Ho, and only the DFT relaxation tells the two apart. There Ho is trivalent, with its 4f electrons held in the core, so their levels are left out of the gap.", "check_against_measurements": "This method missed its check: for six elements, differences between mean shifts were 0.32 V off, where 0.25 was allowed and predicting no change gives 0.44. That supports a large change's direction, and not its size. The other quantities are unchecked. No measured shift was compared for Ho. No measured shift was compared for Nb.", "limits": "There is no silicon channel, gate metal or fixed charge, and the layer was put at the interface by hand. The potentials have no explicit long-range electrostatics. PET-MAD's energies favour large dipoles more than r²SCAN's do, so it probably exaggerates differences between layers. The slab's free faces can set its gap. The melt's height is fixed by an assumed volume for each oxide, which the added thickness mostly repeats.", "note": "This is one small glass. Its step scatters from glass to glass by 0.6 to 1.2 V, depending on the layer, so only the mean of many is a prediction. A state's shares are as our DFT code divides it among the atoms, and another division would give other shares.", "caution": "Some of these results are doubtful; see the notes after them.", "zero_of_the_shifts": "The blank only adds HfO₂ to HfO₂, which should shift nothing, yet its vacuum step lies 0.26 ± 0.05 V from that of the stack with no layer, for an unknown cause. So the zero of these shifts is unsure by about that much, and those from the blank were mostly more negative than the measured ones.", "threshold_shift_of_all_cells_V": {"mean": -0.393, "standard_error": 0.077, "cells": 127, "mean_from_the_stack_with_no_layer": -0.137}, "r2SCAN": {"vacuum_step_hafnia_less_silica_eV": -0.929, "slab_gap_eV": 3.42, "highest_filled_state_shares": {"O": 0.94, "Si": 0.0, "Hf": 0.06, "Ho": 0.0, "Nb": 0.0}, "lowest_empty_state_shares": {"O": 0.32, "Si": 0.0, "Hf": 0.08, "Ho": 0.01, "Nb": 0.6}, "threshold_shift_V": -0.746, "largest_force_left_eV_per_angstrom": 0.513, "dopants": {"Ho": {"effective_coordination_number": 5.6, "oxygen_bond_angstrom": 2.275, "share_of_its_oxygens_on_Si": 0.15, "share_of_its_oxygens_on_Hf": 0.85}, "Nb": {"effective_coordination_number": 4.99, "oxygen_bond_angstrom": 1.952, "share_of_its_oxygens_on_Si": 0.09, "share_of_its_oxygens_on_Hf": 0.82}}, "Si_O_Si_bridges": 44, "oxygens_on_one_Si": 8, "O_O_bonds": 0}, "structure_from_the_learned_potentials": {"cell_angstrom": [10.5, 10.5, 30.0], "elements": "O O O Si O O O Si Si Si O O O O Si O O O O O O O O O O Si Si O O O Si Si O Si O O Si O O O Si Si Si O Si O O Si O O O O O O O O Si O Si O O Si Si O Si O Si Si O Si O O O Hf O O Hf O O Hf O O O Hf O O Hf Hf Hf O O Hf Hf O O O Hf Hf O O O O O O O Hf O Hf Hf Hf O O O O O O O Hf O O Hf O O Hf O Hf O O O Hf Hf O Hf O O O O O O O O Hf Hf O Ho O O O Ho Ho O O O Ho O Ho Nb Ho O O Nb O O O O O", "tags": "1001110110101101100000101001101011100010000010100111001000101100001101112212211111121222211122112122221221111212122211112211211111112121122221211111111111111111111111", "positions_angstrom": [[8.515, 0.292, 14.315], [8.244, 7.063, 5.441], [1.873, 1.411, 7.26], [2.303, 7.469, 13.073], [0.065, 10.042, 12.193], [2.345, 6.137, 10.381], [1.326, 9.439, 7.529], [6.509, 6.398, 11.059], [0.139, 2.984, 9.702], [7.905, 9.722, 8.736], [7.608, 5.775, 15.108], [9.821, 8.393, 6.719], [6.774, 5.961, 12.6], [1.724, 3.381, 9.46], [4.308, 3.884, 6.649], [2.4, 0.731, 11.935], [3.718, 3.971, 10.927], [9.495, 9.501, 9.066], [7.973, 9.884, 5.525], [5.726, 4.216, 5.926], [7.394, 2.097, 5.793], [3.8, 10.243, 7.754], [7.726, 6.362, 19.089], [7.485, 3.846, 7.842], [7.422, 5.756, 9.837], [7.238, 3.66, 6.229], [0.405, 1.994, 7.009], [0.164, 2.048, 11.064], [4.937, 6.166, 10.775], [1.698, 5.361, 7.996], [6.199, 9.564, 11.188], [2.68, 9.256, 8.377], [3.035, 6.024, 12.752], [3.117, 9.933, 11.276], [6.053, 3.854, 13.893], [7.784, 0.582, 7.855], [1.443, 4.853, 6.465], [3.001, 4.612, 5.955], [1.389, 0.435, 16.556], [8.394, 4.509, 5.451], [8.338, 4.94, 8.7], [3.43, 1.327, 7.65], [1.965, 6.646, 8.935], [0.536, 7.417, 8.992], [7.609, 9.574, 13.805], [4.382, 4.26, 8.253], [9.526, 4.203, 9.666], [0.031, 8.687, 8.122], [7.431, 8.528, 7.698], [2.336, 9.663, 9.896], [6.33, 7.276, 17.191], [6.585, 8.011, 11.067], [0.649, 3.451, 6.372], [0.347, 5.81, 5.662], [7.102, 10.182, 10.03], [4.195, 2.248, 6.562], [9.213, 5.822, 5.977], [9.158, 5.789, 7.604], [3.551, 5.554, 11.275], [9.852, 1.128, 6.129], [4.693, 10.09, 10.978], [0.794, 1.03, 12.195], [8.248, 0.815, 6.302], [3.086, 7.684, 8.316], [8.273, 8.459, 6.282], [10.147, 2.132, 8.405], [10.244, 8.788, 13.179], [3.38, 3.438, 9.424], [3.798, 1.894, 9.122], [6.337, 5.407, 14.096], [1.374, 4.883, 17.878], [6.605, 9.125, 15.008], [9.28, 1.017, 22.283], [5.356, 9.853, 22.984], [6.087, 9.315, 21.002], [4.082, 2.711, 24.182], [5.555, 6.174, 22.672], [4.53, 3.114, 16.419], [9.636, 7.891, 21.764], [2.883, 1.849, 20.126], [0.113, 9.113, 14.782], [2.437, 3.861, 20.006], [9.289, 0.196, 17.186], [2.976, 7.736, 23.928], [6.852, 4.229, 17.211], [1.188, 4.387, 22.489], [5.449, 2.641, 22.641], [7.909, 0.974, 23.82], [0.518, 6.383, 22.471], [2.859, 7.378, 16.962], [4.838, 2.539, 20.45], [3.446, 5.558, 20.29], [2.735, 4.39, 23.791], [3.536, 9.691, 24.377], [8.962, 3.779, 21.972], [7.368, 6.847, 21.61], [0.117, 2.585, 22.748], [3.062, 8.851, 18.445], [6.155, 8.122, 23.473], [7.004, 5.961, 24.169], [3.942, 4.294, 22.146], [6.47, 4.359, 22.265], [9.4, 7.084, 17.022], [8.87, 9.495, 23.782], [1.281, 8.332, 23.019], [0.459, 3.791, 19.432], [3.92, 1.644, 18.299], [10.183, 0.769, 15.294], [7.864, 4.958, 20.595], [8.13, 7.596, 23.343], [7.701, 8.983, 19.013], [9.278, 2.644, 24.301], [6.828, 1.24, 18.568], [1.604, 2.72, 24.354], [1.706, 6.145, 24.233], [1.26, 0.728, 22.813], [5.463, 5.902, 20.595], [6.164, 7.72, 19.785], [9.554, 2.072, 19.036], [1.506, 2.168, 18.344], [10.367, 9.824, 22.22], [4.009, 7.764, 22.27], [4.292, 4.83, 18.47], [0.31, 4.32, 16.316], [6.293, 0.031, 24.559], [5.41, 3.119, 18.53], [4.631, 9.47, 17.401], [0.879, 8.663, 18.058], [9.969, 9.952, 20.198], [0.914, 7.74, 16.143], [8.236, 2.594, 17.53], [9.68, 2.611, 15.954], [8.042, 4.287, 23.667], [2.26, 10.42, 19.541], [6.573, 0.912, 22.255], [1.787, 6.514, 20.815], [4.107, 7.609, 19.48], [6.803, 2.726, 24.15], [9.434, 6.02, 23.679], [3.959, 0.914, 22.306], [4.16, 6.002, 24.19], [0.36, 0.46, 18.548], [2.835, 1.11, 23.952], [7.216, 3.488, 19.532], [9.659, 7.667, 19.327], [9.327, 4.415, 17.711], [7.048, 1.566, 16.156], [3.811, 0.825, 15.311], [7.054, 10.015, 17.112], [7.698, 0.363, 20.302], [9.881, 5.409, 20.264], [0.693, 7.529, 12.771], [2.56, 7.92, 14.602], [5.61, 2.033, 14.764], [3.05, 8.598, 12.185], [3.446, 5.082, 16.494], [7.702, 6.01, 17.016], [4.624, 8.173, 15.582], [0.857, 5.936, 15.361], [5.032, 6.102, 14.877], [2.915, 1.764, 16.621], [0.617, 1.558, 13.7], [8.645, 8.459, 13.185], [6.601, 10.151, 12.654], [0.89, 2.223, 20.838], [2.043, 3.304, 15.842]]}, "structure_after_r2SCAN": {"cell_angstrom": [10.5, 10.5, 30.0], "elements": "O O O Si O O O Si Si Si O O O O Si O O O O O O O O O O Si Si O O O Si Si O Si O O Si O O O Si Si Si O Si O O Si O O O O O O O O Si O Si O O Si Si O Si O Si Si O Si O O O Hf O O Hf O O Hf O O O Hf O O Hf Hf Hf O O Hf Hf O O O Hf Hf O O O O O O O Hf O Hf Hf Hf O O O O O O O Hf O O Hf O O Hf O Hf O O O Hf Hf O Hf O O O O O O O O Hf Hf O Ho O O O Ho Ho O O O Ho O Ho Nb Ho O O Nb O O O O O", "tags": "1001110110101101100000101001101011100010000010100111001000101100001101112212211111121222211122112122221221111212122211112211211111112121122221211111111111111111111111", "positions_angstrom": [[8.679, 0.365, 14.423], [8.244, 7.063, 5.441], [1.873, 1.411, 7.26], [2.54, 7.462, 13.029], [0.283, 9.995, 12.189], [2.402, 6.13, 10.367], [1.326, 9.439, 7.529], [6.573, 6.406, 11.028], [0.151, 2.98, 9.699], [7.905, 9.722, 8.736], [7.998, 5.916, 14.919], [9.821, 8.393, 6.719], [6.906, 5.863, 12.499], [1.734, 3.393, 9.458], [4.308, 3.884, 6.649], [2.529, 0.767, 11.856], [3.774, 3.963, 10.904], [9.495, 9.501, 9.066], [7.973, 9.884, 5.525], [5.726, 4.216, 5.926], [7.394, 2.097, 5.793], [3.8, 10.243, 7.754], [8.518, 6.036, 18.932], [7.485, 3.846, 7.842], [7.474, 5.816, 9.788], [7.238, 3.66, 6.229], [0.405, 1.994, 7.009], [0.212, 2.005, 11.028], [5.016, 6.165, 10.674], [1.698, 5.361, 7.996], [6.315, 9.588, 11.264], [2.68, 9.256, 8.377], [3.247, 6.023, 12.715], [3.245, 9.958, 11.246], [6.6, 3.765, 13.983], [7.784, 0.582, 7.855], [1.443, 4.853, 6.465], [3.001, 4.612, 5.955], [1.866, 0.284, 16.337], [8.394, 4.509, 5.451], [8.338, 4.94, 8.7], [3.43, 1.327, 7.65], [1.965, 6.646, 8.935], [0.536, 7.417, 8.992], [7.877, 9.591, 13.839], [4.382, 4.26, 8.253], [9.527, 4.191, 9.661], [0.031, 8.687, 8.122], [7.431, 8.528, 7.698], [2.416, 9.681, 9.895], [6.916, 7.192, 17.281], [6.615, 8.017, 11.156], [0.649, 3.451, 6.372], [0.347, 5.81, 5.662], [7.177, 10.178, 10.066], [4.195, 2.248, 6.562], [9.213, 5.822, 5.977], [9.158, 5.789, 7.604], [3.648, 5.553, 11.215], [9.852, 1.128, 6.129], [4.828, 10.162, 11.04], [0.928, 1.024, 12.136], [8.248, 0.815, 6.302], [3.086, 7.684, 8.316], [8.273, 8.459, 6.282], [10.147, 2.132, 8.405], [10.486, 8.737, 13.179], [3.388, 3.436, 9.418], [3.798, 1.894, 9.122], [6.706, 5.356, 14.054], [2.125, 4.695, 17.826], [6.971, 9.042, 15.056], [10.114, 0.639, 22.15], [6.19, 9.476, 22.851], [6.909, 8.907, 20.878], [4.916, 2.333, 24.049], [6.39, 5.797, 22.538], [5.027, 2.948, 16.216], [10.45, 7.54, 21.646], [3.706, 1.527, 19.977], [0.371, 9.015, 14.768], [3.275, 3.513, 19.819], [9.768, 0.146, 17.135], [3.81, 7.359, 23.795], [7.695, 4.167, 17.0], [2.022, 4.009, 22.356], [6.284, 2.263, 22.508], [8.744, 0.597, 23.687], [1.352, 6.006, 22.338], [3.428, 7.182, 16.82], [5.611, 2.212, 20.23], [4.299, 5.179, 20.145], [3.57, 4.012, 23.658], [4.371, 9.314, 24.244], [9.772, 3.39, 21.807], [8.213, 6.446, 21.479], [0.951, 2.208, 22.615], [3.689, 8.451, 18.423], [6.989, 7.745, 23.34], [7.838, 5.584, 24.036], [4.776, 3.916, 22.013], [7.304, 3.982, 22.132], [10.114, 6.627, 16.858], [9.704, 9.118, 23.649], [2.115, 7.954, 22.886], [1.262, 3.498, 19.438], [4.577, 1.385, 18.076], [10.594, 0.673, 15.256], [8.64, 4.617, 20.434], [8.965, 7.218, 23.21], [8.512, 8.636, 18.876], [10.112, 2.266, 24.168], [7.573, 0.789, 18.767], [2.439, 2.342, 24.221], [2.54, 5.768, 24.1], [2.094, 0.35, 22.68], [6.319, 5.531, 20.443], [6.929, 7.348, 19.607], [10.261, 1.606, 19.216], [2.155, 1.877, 18.209], [11.201, 9.447, 22.087], [4.843, 7.386, 22.137], [5.072, 4.552, 18.274], [0.925, 4.15, 16.343], [7.127, -0.346, 24.426], [6.126, 2.784, 18.23], [5.148, 9.231, 17.368], [1.456, 8.421, 17.923], [10.792, 9.535, 20.088], [1.439, 7.544, 16.029], [9.022, 2.236, 17.718], [10.158, 2.507, 15.938], [8.876, 3.91, 23.534], [2.966, 10.116, 19.37], [7.407, 0.535, 22.122], [2.635, 6.141, 20.678], [4.872, 7.233, 19.345], [7.637, 2.349, 24.017], [10.268, 5.642, 23.546], [4.793, 0.537, 22.173], [4.995, 5.625, 24.058], [1.055, 0.159, 18.459], [3.669, 0.733, 23.819], [7.92, 3.228, 19.262], [10.383, 7.321, 19.27], [10.254, 3.883, 17.989], [7.278, 1.627, 16.62], [4.448, 0.588, 15.208], [7.51, 9.814, 17.22], [8.589, -0.116, 20.293], [10.676, 5.177, 20.274], [0.918, 7.46, 12.79], [2.897, 7.982, 14.517], [6.308, 1.884, 14.784], [3.202, 8.585, 12.085], [3.981, 4.9, 16.425], [8.237, 5.931, 16.84], [4.996, 8.133, 15.475], [1.619, 5.708, 15.324], [5.401, 6.019, 14.852], [3.479, 1.549, 16.465], [0.805, 1.577, 13.625], [8.879, 8.497, 13.156], [6.816, 10.151, 12.712], [1.763, 1.879, 20.748], [2.551, 3.088, 15.745]]}, "notes_on_the_results": {"known_limit": "Where our DFT code holds a lanthanide's 4f shell in the core, it uses pslibrary's PAW files with an added f projector. That projector was set by agreement with VASP, so a repeat in VASP isn't wholly independent. "}, "run_times": ["melt and quench of 2 cells with the learned potential PET-MAD, 64 runs (166 atoms): 2,017 to 4,886 s each on 4 vCPUs (AMD EPYC, Intel Xeon).", "r²SCAN relaxation in our DFT code, 128 runs (166 atoms): 128 to 1,450 s each on 16 vCPUs (AMD EPYC, Intel Xeon).", "HSE06 single point in our DFT code, 4 runs (166 atoms): 413 to 630 s each on 16 vCPUs (AMD EPYC)."]}